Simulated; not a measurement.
{"film": "CoSi2", "face": "CoSi₂(110)", "precursor": "Co(CO)3(NO)", "co_reactants": ["SiH2Cl2"], "about": "A calculated cycle of thermal atomic layer deposition (ALD), in growth on one face of the film itself, so it says nothing of nucleation on another material. Its values are calculated, and use a measurement only where they say so. The precursor and the process may never have been tried, and volatility wasn't calculated. * marks an adsorbed species, (g) a gas and (s) a solid. Formulas show which atoms are joined, and no multiple bonds.", "caveat": "In rev-vdW-DF2's tests of this slab with Cl, CO and an adatom, a finer k-mesh than the energies' moved an energy of adsorption by up to 0.03 eV (1.8%), a wider cell (where the site was the same) by 0.02 eV (1.3%), and more held layers by 0.03 eV (1.8%), where the percentages are of those energies' mean size.", "series": ["Thermal ALD on CoSi₂(110) with SiH2Cl2, in which the metal's precursor changes", "Thermal ALD on CoSi₂(110) from Co(CO)3(NO), in which the co-reactant changes", "Thermal ALD from Co(CO)3(NO) and SiH2Cl2, in which the film or its face changes"], "conditions": "Co(CO)3(NO) at 10 Pa for 2 s, then SiH2Cl2 at 100 Pa for 10 s, each followed by 5 s in vacuum.", "method": {"slab": "The slab was cut from the crystal at rev-vdW-DF2's lattice (a = 5.349 Å), and is 7.6 Å thick, with its lowest 60% of atoms held and Co and Si outermost. In rev-vdW-DF2 its surface energy is 16% above that of the lowest face that was tried, (111), at chemical potentials midway between those of the film's equilibria with its two neighbouring solids.", "dft": "Plane-wave PAW DFT in our DFT code. Each adsorbed fragment and each step was calculated alone on a slab about 11 to 14 Å wide. Learned potentials proposed poses and paths, and rev-vdW-DF2 gave the structures and the adsorbates' harmonic vibrations. r²SCAN+rVV10, optB88-vdW and RPBE are single points on those. optB88-vdW is close kin to rev-vdW-DF2, so their agreement shows little. RPBE has no dispersion, and can leave a molecule unbound on those structures, which acts as a false barrier to its landing, so its kinetics means little for bulky precursors.", "network": "The steps were listed by rule: the loss of each ligand, the scissions of small fragments, chosen transfers of H and of ligands, and the ways to volatile products. A step outside that list may be faster. A metal complex or silane that any of our cycles doses is taken only in the pose in which it lands, even where a step makes it on the face. Some have a form that is lower by 0.2 to about 2 eV, so such a step can be far too slow. No step here joins C* to C2*, which can matter. ", "rates": "Harmonic transition-state theory, on the adsorbates' own modes less a saddle's lowest, with those under 50 cm⁻¹ raised to that, and ideal gases with their full entropy. There's no tunnelling, and equivalent paths count once. Diffusion and a molecule's landing in its adsorbed state are assumed to have no barrier. An atom joins or leaves a solid, with no barrier, as a bare adatom. On a flat face a lone one usually lies well above the solid, so the last ligand may leave more easily at a real step or island. A metal atom can also do so with one of the face's O, as at a kink, and in a further run with one halogen. Either can give etching, which may or may not be real. Where DFT's layers of a compound film's own elements, or of Al or Zn, gather into islands, atoms also pass straight between those and the solids, which can speed etching as well as growth, though a step's values are a lone adatom's. Other atoms first have to leave theirs.", "simulation": "Our own mean-field rate equations, with 15 sites a nm² and nothing fitted to measurements, ran from the clean face for up to 100 cycles. Residues can go on building up for thousands, so even a growth that isn't marked as still changing may later fall, or stop. By-products never return, one with a metal, Si or B but no C or H leaves no faster than its vapour pressure in that functional allows (where it isn't also a reactant, and the calculated solids and 100 Pa of O2 can make it up; RPBE's is often many powers of ten above the others', and can give false etching), and the face keeps its structure. In a cycle, residues stay on top and block the face, and a solid that their chemical potentials favour is only noted. The precursor was also run by itself, on the steps that all its cycles on this face share, and once more with its metal's carbides, nitrides, oxides and phosphides free to grow and one atomic layer of the film within reach. Any carbon of its own can also become graphite, with no barrier, in a third such run, and in no other. In those three its own O, and its N except on a nitride, are crowded as its other fragments are. No other solid has a surface of its own, so the model can miss the growth of an oxide that ends a real window. The cycles ended sooner only where they repeated exactly, or were very slow to integrate. Any others are marked as still changing if their deposit varied by over 5% plus 0.005 atoms a nm² in the last 30, unless they swing. A swing's mean can depend on the time steps. The metal and each calculated compound of the film's two elements can grow, with no barrier to nucleation or to mixing, though a bare metal atom reaches a compound only through its pure solid, and one atomic layer of the earlier film can react in each cycle, or in the whole of a reactant's run by itself. Many windows rest on that depth. Si or B that nothing takes up stays adsorbed, so its dose limits itself by assumption. Bare foreign adatoms that are under 1e-20 a site name no solid, unless the face also holds islands of them, or bare carbon chains.", "crowding": "A fragment's binding weakens as in DFT's layers of it, or of one with the same two or more atoms other than H, and steeply beyond the densest, which a small cell can make too sharp for a large ligand. Any other, and NH3, is raised by the layer's spreading pressure times its van der Waals footprint, and if it's volatile by at most its binding. Any attraction in DFT's layers is left out, unless single atoms gather into islands. A gas with a calculated vapour pressure counts as volatile above 1e-4 Pa, a sharp switch that can itself start or stop the growth. Only this cycle's own layers lend their curves, so another cycle on this face may crowd the same fragment differently. A molecule that may lie on top of the layer takes almost no room, so one that evaporates slowly can pile up past a layer. A metal complex's saddle is raised as its reactants are, and any other by the mean of its two sides. There are no hydrogen bonds between unlike species, so NH3 and H2O are hindered too much. In 5678 of our rev-vdW-DF2 calculations of a fragment or a saddle in a layer of another, made after this rule was chosen, the mean rise was 0.52 eV, and 0.80 eV by this rule, whose mean error was 0.50 eV (77% of the rises' mean size). 40% of those layers were of O, CO, Cl or F, and 75% on pure metals. A full layer can jam, since a step's products need their whole size in it, which can give a false lack of growth. Growth can be very sensitive to those sizes: making one residue 7% smaller cut one cycle's a hundredfold, and giving fragments that differ only in H their own sizes, in place of one, moved some onsets by over 200 K, in several functionals alike. The model also assumes that H crowds only H, that bare metal atoms crowd only each other, that a co-reactant's own O, N, halogen, Si, B, Al or Zn species crowd only each other (but for O beside a halide or oxide precursor), and that all the rest crowd each other. In DFT's layers those groups do crowd each other. The assumption stands in for a real layer's defects and for reactions on top of it, so the groups' amounts can add up to more than a real face holds. One further run has a single group."}, "checks_against_measurements": ["This model missed our pass mark against published processes (70% of each outcome right, and temperatures within 50 K, better than guessing their median and 75% in order). So did an earlier version, whose cases guided its changes. It ran at its own doses, on flat faces, and is fitted to no case, but wasn't built blind to any. Growth counted, self-limited or not, at any temperature that the paper tried, unless one foreign solid stayed favoured. The figures are rev-vdW-DF2's. Its new cases are too few for a pass. Of 6 processes that grew the metal, it grew it in 3, but all of those are just old cases with one more dose. In 6 that grew an oxide or a nitride, it grew no metal, but nothing else either. For 7 precursors, its temperatures of decomposition were a mean 219 K from the published ones (42% of the absolute temperature; +162 K with its sign), or 120 K (23%; +40 K) if their carbon can become graphite, against 85 K for guessing their median. Many of the published ones are only upper bounds, and one is disputed. On the old cases, which are no test of the changes, it grew the metal in 19 of the 24 that did (RPBE in 4, and rev-vdW-DF2 in 2 if every adsorbate crowds every other), and wrongly in 3 of the 11 that didn't. It was off by 78 K (16%; +58 K) in 18 lowest reported temperatures of growth, against 47 K for guessing, and by 267 K (50%; +255 K) in 8 of decomposition, or 126 K (24%; +37 K) with graphite, against 86 K. Temperatures outside 50 to 650 °C count as those ends, and without graphite 9 of the 15 precursors didn't decompose below 650 °C. Most of the processes that grew the metal burn the ligands of Ru, Rh or Ir, and none confirms the model's growth from a chloride, or of a silicide or an aluminide.", "The model also missed our pass mark on published processes for Co, Cu, Ni, Pt, W and four nitrides, with no silicide or aluminide among them. They were listed beforehand, but the model was then changed after runs on closely related cycles, and a few weren't calculated. In rev-vdW-DF2 it grew the metal in 13 of 15 that did (7 if every adsorbate crowds every other, and 4 in RPBE), though two of those were only a Cu precursor's own decomposition. The count stayed at 13 until more of nitrogen's steps were added, which made it 14, but that came after these results had been seen, so the gain is no test. It grew the metal in just 2 of 12 more that had been set aside as poorer tests. It grew a conducting nitride in 2 of 10 that did, and only from 450 °C. Of 28 that gave an oxide, another nitride or nothing, it wrongly grew the conductor in 11 (4 with that crowding), and nothing in 14. With O₂ or O₃ as the only co-reactant, all 12 processes of Co, Cu, Ni and W really gave oxides, but it gave the metal in 7. It was off by a mean 122 K (23% of the absolute temperature; +89 K with its sign) in 11 lowest reported temperatures of growth, most of all on the nitrides, against 79 K for guessing their median. In 11 temperatures of decomposition, many only bounds and none on Cu or Ni, it was off by 264 K (51%; +264 K), or 135 K (26%; +84 K) with graphite, against 66 K. Those figures count as 650 °C the 2 that didn't grow below that, and the 7 that didn't decompose (1 with graphite).", "Against the tabulated enthalpies of 26 whole reactions of 12 precursors (halides, carbonyls and RuO₄), for each molecule of precursor, the mean absolute error was 1.57 eV (47% of the mean size) in rev-vdW-DF2, 1.59 (47%) in r²SCAN+rVV10, 1.94 (57%) in optB88-vdW and 1.76 (52%) in RPBE. Every one was too far uphill in every method, so the methods' spread doesn't show this error. VASP repeated three of them in all but RPBE, and was a further 0.05 to 0.36 eV uphill (2% to 13% of the error). In rev-vdW-DF2, 93 differences between them of over 0.3 eV (5.1 on average) were 15% off, and 95% had the right sign. So rev-vdW-DF2 missed our pass mark (0.5 eV and 15%). For 3 that burn two precursors' ligands, the mean absolute error was 5.53 eV (8.9% of the mean size) in rev-vdW-DF2, 4.46 (7.1%) in r²SCAN+rVV10, 5.67 (9.1%) in optB88-vdW and 4.88 (7.8%) in RPBE. So rev-vdW-DF2 missed our pass mark (the same).", "Against 15 barriers of small molecules on Ru, Rh, Ir and NiAl, derived from measurements (three are those of functionals that match molecular beams, one of them RPBE), the mean absolute error was 0.41 eV (46% of the mean size) in rev-vdW-DF2, 0.50 (55%) in r²SCAN+rVV10, 0.35 (39%) in optB88-vdW and 0.16 (18%) in RPBE. On average rev-vdW-DF2 put the 7 from the gas 0.56 eV (77%) too low, the 5 splittings on the surface 0.29 eV (31%) too low and the 3 recombinations 0.28 eV (22%) too high. In rev-vdW-DF2, 29 differences between them of over 0.2 eV (0.87 on average) were 58% off, and 86% had the right sign. So rev-vdW-DF2 missed our pass mark (0.2 eV and 25%, with differences under 50% off and 85% right in sign). RPBE met it. Trends between faces are barely tested. No measured case had a halogen, a precursor or a large ligand, or was on Mo or a silicide.", "Against 9 binding energies of H, O and small molecules on Ru, Rh and Ir, derived from measurements, the mean absolute error was 0.33 eV (29% of the mean size) in rev-vdW-DF2, 0.49 (43%) in r²SCAN+rVV10, 0.33 (29%) in optB88-vdW and 0.29 (25%) in RPBE. In rev-vdW-DF2, all of them were too strong. RPBE's error is mostly that of NH₃ and two alkanes, which it binds too weakly or not at all. In rev-vdW-DF2, 7 differences between them of over 0.2 eV (0.61 on average) were 25% off, and 100% had the right sign. So rev-vdW-DF2 missed our pass mark (0.2 eV and 25%, with differences under 50% off and 85% right in sign). Trends between faces are barely tested. No measured case had a halogen, a precursor or a large ligand, or was on Mo or a compound."], "this_network": {"fragments": 68, "steps": {"with a saddle": 97, "with no saddle on their lowest proposed path": 2, "dropped, since a fragment of theirs falls apart by itself": 2}, "layers": 22}, "how_steps_are_given": "Each functional's list is the reaction energy and the barrier (electronic, in eV), and log10 of the rate constant per second at 200, 300 and 400 °C. All are for the bare face, and count from reactants that lie apart, so crowding changes them. A rate is the constant times each reactant's coverage, and a landing's is for one site at its dose's pressure. The bonds and the prefactor are rev-vdW-DF2's, and the prefactor goes with the electronic barrier at 300 °C. The lists of fastest steps rank only scissions, chosen transfers and desorption, and not additions or most other reverse steps, which may be faster.", "cycle": {"simulation": "rev-vdW-DF2's at 400 °C", "outcome": "no growth of CoSi2, with solid Si3N4 favoured", "route": "A closed route for one unit of film, which doesn't run at any useful rate. It's pieced together from the commonest steps in any of that simulation's cycles, with a preference for taking up a co-reactant and for ordinary by-products.", "net": {"reaction": "Co(CO)3(NO)(g) + 2 SiH2Cl2(g) → CoSi2(s) + 3 CO(g) + NO(g) + 4 HCl(g)", "electronic energy, and free energy at 200, 300 and 400 °C with each gas at 1 bar, in eV": {"rev-vdW-DF2": [5.25, 1.91, 1.27, 0.64], "r²SCAN+rVV10": [5.32, 1.98, 1.34, 0.71], "optB88-vdW": [5.58, 2.24, 1.6, 0.97], "RPBE": [5.12, 1.78, 1.14, 0.51]}, "agreement": "The functionals agree on the sign at 300 °C, where they differ by up to 0.46 eV, or 34% of its mean size.", "by_other_methods": {"about": "Enthalpy at 298 K, partly from measurement. The gases and the solid's free atoms are in each method, in Gaussians, with rev-vdW-DF2's vibrations. The atoms condense by their elements' measured enthalpies of sublimation (CRC Handbook, 2000), and a compound forms from its elements in rev-vdW-DF2. It has no spin–orbit coupling, whose lowering of a heavy atom would put deposition further downhill. No rate or simulation uses it. Against the tabulated enthalpies of 12 reductions of gaseous halides and oxides by H₂, the mean absolute error was 0.46 eV (20% of the mean size) in ωB97M-V, 0.55 (23%) in ωB97M(2) and 0.35 (15%) in CCSD(T). So ωB97M-V missed our pass mark (0.5 eV and 15%). On the 26 reactions by which the slabs' methods were checked, the mean absolute error was 0.72 eV (21% of the mean size) in ωB97M-V, 0.85 (25%) in ωB97M(2) and 0.32 (9.4%) in CCSD(T). On the 3 that burn ligands, the mean absolute error was 1.68 eV (2.7% of the mean size) in ωB97M-V, 1.68 (2.7%) in ωB97M(2) and 0.32 (2.1%) in CCSD(T) (on the 1 that gave a value). No scored case had Rh or Ir. The double hybrid ωB97M(2) can break down on Ni and Co complexes: it gives 4.0 eV for Ni(CO)4 → Ni + 4 CO, over twice CCSD(T)'s 1.9. No scored case had Co.", "enthalpy_at_25_°C_eV": {"ωB97M-V": 1.99, "ωB97M(2)": 5.63}}}, "doses": [{"dose": "Co(CO)3(NO)", "sum": "Co(CO)3(NO)(g) + 2 Si* → CoSi2(s) + 3 CO(g) + NO(g)", "steps": [{"step": "Co(CO)3(NO)(g) → Co(CO)3(NO)*", "rev-vdW-DF2": [-2.38, 0.0, 3.8, 3.7, 3.7], "r²SCAN+rVV10": [-2.78, 0.0, 3.8, 3.7, 3.7], "optB88-vdW": [-2.38, 0.0, 3.8, 3.7, 3.7], "RPBE": [-0.88, 0.0, 3.8, 3.7, 3.7]}, {"step": "Co(CO)3(NO)* → Co(CO)3* + NO*", "rev-vdW-DF2": [-0.41, 0.0, 12.5, 12.5, 12.5], "r²SCAN+rVV10": [-0.42, 0.04, 12.1, 12.1, 12.2], "optB88-vdW": [-0.39, 0.0, 12.7, 12.6, 12.6], "RPBE": [-0.86, 0.0, 13.0, 13.1, 13.0], "bonds_at_the_saddle": "Co–O 2.60 Å", "log10_prefactor": 12.5}, {"step": "Co(CO)3* → Co(CO)2* + CO*", "rev-vdW-DF2": [-0.3, 0.31, 9.8, 10.4, 10.8], "r²SCAN+rVV10": [-0.3, 0.44, 8.4, 9.2, 9.7], "optB88-vdW": [-0.36, 0.28, 10.1, 10.6, 10.9], "RPBE": [-0.39, 0.3, 9.9, 10.4, 10.8], "bonds_at_the_saddle": "Co–C 2.16 Å", "log10_prefactor": 13.1}, {"step": "Co(CO)2* → Co(CO)* + CO*", "note": "Its lowest proposed path had no saddle. Any further barrier is the height of a pose on that path over the lowest one.", "rev-vdW-DF2": [-1.37, 0.12, 12.2, 12.5, 12.7], "r²SCAN+rVV10": [-1.51, 0.19, 11.4, 11.8, 12.1], "optB88-vdW": [-1.23, 0.22, 11.1, 11.6, 11.9], "RPBE": [-1.32, 0.22, 11.1, 11.6, 12.0], "log10_prefactor": 13.5}, {"step": "Co(CO)* → Co* + CO*", "rev-vdW-DF2": [-0.18, 6.8, 7.8, 8.5], "r²SCAN+rVV10": [-0.1, 0.66, 5.8, 7.0, 7.8], "optB88-vdW": [-0.23, 0.59, 6.5, 7.6, 8.3], "RPBE": [-0.23, 0.62, 6.2, 7.3, 8.1], "bonds_at_the_saddle": "Co–C 2.11 Å", "log10_prefactor": 12.7}, {"step": "CO* → CO(g)", "times": "3", "rev-vdW-DF2": [1.72, 1.72, -1.8, 1.2, 3.3], "r²SCAN+rVV10": [1.85, 1.85, -3.2, 0.1, 2.4], "optB88-vdW": [1.71, 1.71, -1.7, 1.3, 3.4], "RPBE": [1.39, 1.39, 1.7, 4.1, 5.8], "log10_prefactor": 16.3}, {"step": "NO* → NO(g)", "rev-vdW-DF2": [2.17, 2.17, -6.2, -2.4, 0.3], "r²SCAN+rVV10": [2.12, 2.12, -5.7, -2.0, 0.6], "optB88-vdW": [2.15, 2.15, -6.0, -2.2, 0.4], "RPBE": [1.78, 1.78, -2.1, 1.0, 3.2], "log10_prefactor": 16.7}, {"step": "Co* → Co(s)", "reaction_energy_eV": {"rev-vdW-DF2": 1.18, "r²SCAN+rVV10": 1.08, "optB88-vdW": 1.07, "RPBE": 1.26}}, {"step": "1/2 Co(s) + Si* → 1/2 CoSi2(s)", "times": "2", "reaction_energy_eV": {"rev-vdW-DF2": -0.68, "r²SCAN+rVV10": -0.55, "optB88-vdW": -0.61}}]}, {"dose": "SiH2Cl2", "sum": "2 SiH2Cl2(g) → 4 HCl(g) + 2 Si*", "steps": [{"step": "SiH2Cl2(g) → SiH2Cl2*", "times": "2", "rev-vdW-DF2": [0.0, 4.9, 4.9, 4.8], "r²SCAN+rVV10": [-0.48, 0.0, 4.9, 4.9, 4.8], "optB88-vdW": [-0.5, 0.0, 4.9, 4.9, 4.8], "RPBE": [0.17, 0.17, -0.5, 0.0, 0.5]}, {"step": "SiH2Cl2* → SiHCl2* + H*, with no saddle by assumption", "times": "2", "note": "Many starts of SiH2Cl2* fell apart as they relaxed on the learned potential PET-MAD, so the simulation lets it split and rejoin with no saddle, beside any path that has one. DFT didn't test that.", "reaction_energy_eV": {"rev-vdW-DF2": -0.88, "r²SCAN+rVV10": -1.17, "optB88-vdW": -0.73, "RPBE": -0.7}}, {"step": "SiHCl2* → SiCl2* + H*", "times": "2", "rev-vdW-DF2": [0.01, 0.06, 13.0, 13.0, 13.1], "r²SCAN+rVV10": [-0.03, 0.03, 13.0, 13.1, 13.1], "optB88-vdW": [0.02, 0.09, 12.7, 12.8, 12.9], "RPBE": [0.06, 0.09, 12.6, 12.8, 12.9], "bonds_at_the_saddle": "Si–H 2.21 Å", "log10_prefactor": 13.6}, {"step": "SiCl2* → SiCl* + Cl*", "times": "2", "rev-vdW-DF2": [-0.48, 0.34, 9.2, 9.9, 10.3], "r²SCAN+rVV10": [-0.7, 0.31, 9.6, 10.1, 10.5], "optB88-vdW": [-0.32, 0.47, 7.9, 8.7, 9.3], "RPBE": [-0.48, 0.35, 9.2, 9.8, 10.2], "bonds_at_the_saddle": "Si–Cl 2.61 Å", "log10_prefactor": 12.8}, {"step": "SiCl* → Cl* + Si*", "times": "2", "rev-vdW-DF2": [0.95, 2.8, 4.5, 5.8], "r²SCAN+rVV10": [0.47, 1.23, -0.3, 2.0, 3.6], "optB88-vdW": [0.31, 0.86, 3.8, 5.4, 6.5], "RPBE": [0.6, 1.21, 0.0, 2.2, 3.8], "bonds_at_the_saddle": "Si–Cl 2.77 Å", "log10_prefactor": 12.9}, {"step": "HCl* → HCl(g)", "times": "4", "rev-vdW-DF2": [0.28, 0.28, 11.7, 12.0, 12.2], "r²SCAN+rVV10": [0.34, 0.34, 10.9, 11.4, 11.7], "optB88-vdW": [0.31, 0.31, 11.3, 11.7, 12.0], "RPBE": [-0.08, 0.0, 13.0, 13.1, 13.1], "log10_prefactor": 14.4}, {"step": "Cl* + OH* → HCl* + O*", "times": "4", "rev-vdW-DF2": [0.54, 0.54, 9.1, 10.0, 10.7], "r²SCAN+rVV10": [0.65, 0.65, 7.8, 9.0, 9.9], "optB88-vdW": [0.46, 0.46, 9.9, 10.6, 10.9], "RPBE": [0.41, 0.41, 10.1, 10.5, 10.7], "bonds_at_the_saddle": "Cl–H 1.44 Å, H–O 1.43 Å", "log10_prefactor": 14.8}, {"step": "NH* + O* → OH* + N*", "times": "4", "rev-vdW-DF2": [1.45, 1.45, -1.9, 0.9, 2.9], "r²SCAN+rVV10": [1.46, 1.49, -2.3, 0.3, 2.2], "optB88-vdW": [1.48, 1.48, -2.1, 0.7, 2.6], "RPBE": [1.55, 1.56, -3.0, -0.3, 1.6], "bonds_at_the_saddle": "N–H 1.57 Å, H–O 1.10 Å", "log10_prefactor": 13.7}, {"step": "H* + N* → NH*", "times": "4", "rev-vdW-DF2": [-0.9, 0.76, 5.5, 6.8, 7.7], "r²SCAN+rVV10": [-0.8, 0.95, 3.5, 5.1, 6.3], "optB88-vdW": [-0.88, 0.79, 5.1, 6.5, 7.5], "RPBE": [-1.04, 0.7, 6.1, 7.3, 8.2], "bonds_at_the_saddle": "N–H 1.49 Å", "log10_prefactor": 13.5}]}]}, "competing_reactions": {"fastest_steps_of_each_reactant_and_ligand": {"Co(CO)3(NO)*": [{"step": "Co(CO)3(NO)* → Co(CO)3* + NO*", "values": "as above"}, {"step": "Co(CO)3(NO)* → Co(CO)2(NO)* + CO*", "rev-vdW-DF2": [-0.66, 7.1, 8.2, 8.9], "r²SCAN+rVV10": [-0.7, 0.54, 7.4, 8.4, 9.1], "optB88-vdW": [-0.73, 0.55, 7.3, 8.3, 9.0], "RPBE": [-0.7, 0.67, 6.0, 7.3, 8.2], "bonds_at_the_saddle": "Co–C 2.63 Å", "log10_prefactor": 13.1}, {"step": "Co(CO)3(NO)* → Co(CO)3(NO)(g)", "rev-vdW-DF2": [2.38, 2.38, -6.1, -1.7, 1.3], "r²SCAN+rVV10": [2.78, 2.78, -10.4, -5.3, -1.7], "optB88-vdW": [2.38, 2.38, -6.0, -1.7, 1.3], "RPBE": [0.88, 0.88, 9.9, 11.5, 12.5], "log10_prefactor": 19.2}], "SiH2Cl2*": [{"step": "SiH2Cl2* → SiHCl2* + H*", "rev-vdW-DF2": [-0.88, 0.0, 13.0, 12.9, 12.8], "r²SCAN+rVV10": [-1.17, 0.0, 13.0, 13.1, 13.1], "optB88-vdW": [-0.73, 0.0, 12.6, 12.6, 12.5], "RPBE": [-0.7, 0.01, 12.3, 12.2, 12.2], "bonds_at_the_saddle": "Si–H 1.56 Å", "log10_prefactor": 12.9}, {"step": "SiH2Cl2* → SiH2Cl2(g)", "rev-vdW-DF2": [12.0, 12.6, 13.0], "r²SCAN+rVV10": [0.48, 0.48, 11.5, 12.2, 12.6], "optB88-vdW": [0.5, 0.5, 11.2, 11.9, 12.4], "RPBE": [-0.17, 0.0, 13.0, 13.1, 13.1], "log10_prefactor": 16.4}, {"step": "SiH2Cl2* → SiH2Cl* + Cl*", "rev-vdW-DF2": [-0.94, 7.6, 8.4, 8.9], "r²SCAN+rVV10": [-1.22, 0.45, 7.4, 8.2, 8.8], "optB88-vdW": [-0.8, 0.48, 7.1, 7.9, 8.5], "RPBE": [-0.64, 0.73, 4.4, 5.7, 6.7], "bonds_at_the_saddle": "Cl–Si 2.20 Å", "log10_prefactor": 12.1}], "CO*": [{"step": "CO* → CO(g)", "values": "as above"}, {"step": "CO* → C* + O*", "rev-vdW-DF2": [-0.12, 2.06, -9.5, -5.8, -3.2], "r²SCAN+rVV10": [-0.36, 2.14, -10.3, -6.5, -3.8], "optB88-vdW": [-0.15, 2.07, -9.5, -5.8, -3.2], "RPBE": [0.16, 2.39, -13.0, -8.6, -5.6], "bonds_at_the_saddle": "C–O 1.78 Å", "log10_prefactor": 12.4}], "NO*": [{"step": "NO* → N* + O*", "rev-vdW-DF2": [-2.87, 0.26, 9.7, 10.0, 10.3], "r²SCAN+rVV10": [-3.23, 0.23, 10.0, 10.3, 10.6], "optB88-vdW": [-3.03, 0.07, 11.6, 11.7, 11.7], "RPBE": [-2.36, 0.64, 5.6, 6.7, 7.5], "bonds_at_the_saddle": "N–O 1.80 Å", "log10_prefactor": 12.3}, {"step": "NO* → NO(g)", "values": "as above"}]}, "the_precursor_alone": {"about": "One dose and purge of the precursor on the clean face at 400 °C, in rev-vdW-DF2's simulation.", "gases_given_off_less_taken_up_per_nm2": {"CO(g)": 22, "Co(CO)3(NO)(g)": -7.4, "N2(g)": 0.1}, "left_on_each_nm2": {"O*": 7.4, "N*": 7.2, "Co*": 4.5, "Si*": 2.0}, "one_of_its_routes": "Co(CO)3(NO)(g) → Co* + 3 CO(g) + N* + O*", "steps": [{"step": "Co(CO)3(NO)(g) → Co(CO)3(NO)*", "values": "as above"}, {"step": "Co(CO)3(NO)* → Co(CO)3* + NO*", "values": "as above"}, {"step": "Co(CO)3* → Co(CO)2* + CO*", "values": "as above"}, {"step": "Co(CO)2* → Co(CO)* + CO*", "values": "as above"}, {"step": "Co(CO)* → Co* + CO*", "values": "as above"}, {"step": "NO* → N* + O*", "values": "as above"}, {"step": "CO* → CO(g)", "times": "3", "values": "as above"}]}, "by_thermodynamics": {"about": "Each reactant's most favourable overall reaction by itself or with the film, whatever its rate, among the calculated solids and this network's gases, by rev-vdW-DF2's free energy at 300 °C.", "Co(CO)3(NO)": {"reaction": "27/4 CoSi2(s) + Co(CO)3(NO)(g) → 1/4 Si3N4(s) + 31/4 CoSi(s) + 2 SiO2(s) + 3 SiC(s)", "electronic energy, and free energy at 200, 300 and 400 °C with each gas at 1 bar, in eV": {"rev-vdW-DF2": [-16.1, -14.15, -13.77, -13.37], "r²SCAN+rVV10": [-17.57, -15.63, -15.24, -14.85], "optB88-vdW": [-16.54, -14.6, -14.22, -13.82], "RPBE": [-12.98, -11.04, -10.65, -10.26]}, "agreement": "The functionals agree on the sign at 300 °C, where they differ by up to 4.59 eV, or 34% of its mean size."}, "SiH2Cl2": {"reaction": "SiH2Cl2(g) → 1/2 Si(s) + 1/2 SiCl4(g) + H2(g)", "electronic energy, and free energy at 200, 300 and 400 °C with each gas at 1 bar, in eV": {"rev-vdW-DF2": [-0.11, -0.29, -0.31, -0.35], "r²SCAN+rVV10": [-0.09, -0.27, -0.3, -0.33], "optB88-vdW": [-0.08, -0.26, -0.29, -0.32], "RPBE": [0.05, -0.13, -0.16, -0.19]}, "agreement": "The functionals agree on the sign at 300 °C, where they differ by up to 0.15 eV, or 57% of its mean size."}}, "decomposition_in_the_gas": {"method": "Single points in Gaussian bases in our DFT code, on PBE0-D3(BJ) structures, for the single steps that a search with the learned potential OrbMol-v2 found likeliest. Saddles have transition-state theory's rates, and bonds that break without one a ceiling, from rejoining at every collision. The rates are for 10 Pa of the vapour in 100 Pa of N2, and are forward ones alone, so less is lost where the products rejoin. Surfaces, chains and routes of several steps aren't counted, and can be far faster. Against 5 measured rates of silanes' and aluminium alkyls' eliminations at high pressure, the rates were off by a mean factor of 18.1 in ωB97M-V, 19.8 in PBE0-D3(BJ) and 86.0 in r²SCAN-D4. As free-energy barriers, in ωB97M-V, 8 differences between them of over 0.2 eV (0.68 on average) were 29% off, and 100% had the right sign. So ωB97M-V missed our pass mark (tenfold, with differences under 50% off and 85% right in sign). No transition metal's rate was checked, nor the slowing at low pressure. These rates aren't in the simulation.", "Co(CO)3(NO)": {"fastest_at_400_°C": "Co(CO)3(NO) → Co(CO)2(NO) + CO", "doubts": ["Some of these results are doubtful; see the notes after them."], "log10 of a ceiling on the calculated channels' forward rate per second at 200, 300 and 400 °C": {"ωB97M-V": [3.1, 4.5, 5.4], "PBE0-D3(BJ)": [1.3, 3.2, 4.4], "r²SCAN-D4": [-2.5, 0.6, 2.5], "ωB97M(2)": [-10.8, -5.6, -2.1]}, "notes_on_the_results": {"doubts": ["The energy of Co(CO)3(NO) → Co(CO)2(NO) + CO by ωB97M(2) lies 78 kJ/mol outside the other functionals' 125 to 198 (all electronic). Either side may be wrong.", "CCSD(T)'s energy of Co(CO)3(NO) → Co(CO)2(NO) + CO isn't given, as its restricted orbitals can't hold opposed spins."]}}, "SiH2Cl2": {"fastest_at_400_°C": "SiH2Cl2 → SiHCl + HCl", "log10 of the calculated channels' forward rate per second at 200, 300 and 400 °C": {"ωB97M-V": [-18.9, -13.3, -9.4], "PBE0-D3(BJ)": [-17.4, -12.1, -8.4], "r²SCAN-D4": [-18.2, -12.7, -8.9], "ωB97M(2)": [-19.7, -14.0, -10.0], "CCSD(T)": [-19.3, -13.6, -9.7]}}}}, "simulated_growth": {"about": "Simulated every 25 °C. Growth is the metal's atoms a nm² in the last cycle, and counts from 0.15. It's unlimited, as in chemical vapour deposition, if it's over 30 or if a dose of the precursor by itself still deposits over a quarter as much after 200 to 1,900 s of it, on the shared steps, which lack any traps or routes that this cycle's add. That deposit may then still be changing, by tenfold or more. What one reactant deposits otherwise is named at about that share, and etching is a net loss of the metal. Such rates assume an endless supply of gas. Self-limited growth needn't be saturated, since the cycle may clear the residues that stop a reactant by itself. A window is where growth is self-limited, the metal's share of the deposit is within 9 at.% of the film's, the precursor doesn't go on depositing with its residues, and no foreign solid is named. One is named only if it's favoured at the end of every dose (in unlimited growth, of the precursor's), among the elements and the incomplete set of compounds, nearly all binary, that were calculated. The face also has to hold over one atom a nm² of each of its foreign elements, even if only in whole ligands, so a solid may be favoured within a window too. Of several, the one that gains most for each of its atoms is named, though another may be more stable. All four functionals put every checked deposition from a halide, a carbonyl or RuO4 too far uphill, by about half of its enthalpy's mean size, so a lack of growth, or etching, may be false even where they agree.", "doubt": "The precursor's carbon has no sink in the model's main runs, so any that stays shuts the face, and limits the growth by assumption. A lack of deposition by the precursor alone, or a window's upper end, is therefore no sign that it's stable. In the other limit, if its carbon can also become graphite with no barrier, which may be too easy, the precursor alone still stops up to 650 °C in rev-vdW-DF2. Other residues, or fragments that don't reach bare C, can still shut the face, so that is no sign of stability either. Near or below the simulated amounts of N*, O* and SiCl*, DFT's layers rebuild the face or react, so their saturation is unsure, and a real face may go on reacting.", "rev-vdW-DF2": {"outcomes": {"50 to 400 °C": "no growth of CoSi2, with solid Si3N4 favoured", "425 to 650 °C": "no growth of CoSi2, with solid SiO2 favoured"}, "°C": [100, 150, 200, 250, 300, 350, 400], "Co in a cycle": [0.011, 0.0085, 0, 0, 0, 0.021, 0.015], "Si in a cycle": [0.021, 0.017, 0, 0, 0.0072, 0.043, 0.031], "Co from the precursor alone, with no sink for its carbon": [0, 0, 0, 0, 0, 0.0084, 0.02], "Co from the precursor alone, if its residues can form solids, and its carbon graphite, with no barrier": [0, 0, 0, 0, 0, 0.0084, 0.02], "still_changing_in_the_last_cycle": "100 to 225 and 350 to 450 °C", "earlier_cycles_that_did_grow_where_the_last_doesn't,_if_ten_or_more": {"375 °C": 13, "400 °C": 24}, "C left in broken ligands by its first dose": [0, 0, 0, 0, 0, 0, 0], "at_400_°C_where_the_cycles_give_no_growth": {"left_on_each_nm2": {"O*": 16, "Si*": 14, "N*": 1.2, "Co*": 0.16}, "most_limiting_step": "The face is still slowly filling with O, of which the doses remove less than they bring."}}, "r²SCAN+rVV10": {"outcomes": {"50 to 525 °C": "no growth of CoSi2, with solid Si3N4 favoured", "550 to 650 °C": "no growth of CoSi2, with solid SiO2 favoured"}, "°C": [100, 150, 200, 250, 300, 350, 400], "Co in a cycle": [0, 0.017, 0, 0, 0, 0, 0], "Si in a cycle": [0, 0.034, 0, 0, 0, 0, 0.0081], "Co from the precursor alone, with no sink for its carbon": [0, 0, 0, 0, 0, 0, 0], "Co from the precursor alone, if its residues can form solids, and its carbon graphite, with no barrier": [0, 0, 0, 0, 0, 0, 0], "still_changing_in_the_last_cycle": "150 and 475 to 600 °C", "C left in broken ligands by its first dose": [0, 0, 0, 0, 0, 0, 0], "at_400_°C_where_the_cycles_give_no_growth": {"left_on_each_nm2": {"Si*": 12, "O*": 8.6, "N*": 7.9, "SiCl*": 1.6}, "most_limiting_step": "The face is still slowly filling with O, of which the doses remove less than they bring."}}, "optB88-vdW": {"outcomes": {"50 to 425 °C": "no growth of CoSi2, with solid Si3N4 favoured", "450 to 650 °C": "no growth of CoSi2, with solid SiO2 favoured"}, "°C": [100, 150, 200, 250, 300, 350, 400], "Co in a cycle": [0, 0, 0, 0, 0, 0.011, 0.026], "Si in a cycle": [0, 0, 0, 0, 0, 0.023, 0.053], "Co from the precursor alone, with no sink for its carbon": [0, 0, 0, 0, 0, 0, 0.027], "Co from the precursor alone, if its residues can form solids, and its carbon graphite, with no barrier": [0, 0, 0, 0, 0, 0, 0.027], "still_changing_in_the_last_cycle": "350 to 475 °C", "earlier_cycles_that_did_grow_where_the_last_doesn't,_if_ten_or_more": {"400 °C": 17}, "C left in broken ligands by its first dose": [0, 0, 0, 0, 0, 0, 0], "at_400_°C_where_the_cycles_give_no_growth": {"left_on_each_nm2": {"Si*": 15, "O*": 14, "N*": 2.9, "Co*": 0.31}, "most_limiting_step": "The face is still slowly filling with O, of which the doses remove less than they bring."}}, "RPBE": {"outcomes": {"50 to 375 °C": "no growth of CoSi2, with solid Si3N4 favoured", "400 to 650 °C": "no growth of CoSi2, with solid SiO2 favoured"}, "°C": [100, 150, 200, 250, 300, 350, 400], "Co in a cycle": [0, 0, 0, 0, 0.019, 0.098, 0.11], "Si in a cycle": [0, 0, 0, 0, 0.019, 0.098, 0.11], "Co from the precursor alone, with no sink for its carbon": [0, 0, 0, 0, 0, 0.048, 0.03], "Co from the precursor alone, if its residues can form solids, and its carbon graphite, with no barrier": [0, 0, 0, 0, 0, 0.048, 0.03], "still_changing_in_the_last_cycle": "375 to 525 and 575 to 650 °C", "earlier_cycles_that_did_grow_where_the_last_doesn't,_if_ten_or_more": {"375 °C": 17, "400 °C": 40}, "C left in broken ligands by its first dose": [0, 0, 0, 0, 0, 0, 0], "at_400_°C_where_the_cycles_give_no_growth": {"left_on_each_nm2": {"O*": 9.3, "Co*": 5.0, "N*": 0.87, "Si*": 0.73}, "most_limiting_step": "Co(CO)3(NO)* → Co(CO)3* + NO*, in the dose and purge of Co(CO)3(NO). Its barrier on the bare face is 0.00 eV. Made ten times faster both ways, it raises the growth a few cycles later from 0.1 to 0.18, the most of 22 tried that pile up no residue. Over the last 20 of 200 more cycles the mean growth is 0.04 with that haste, and 0.025 without."}}, "rev-vdW-DF2, if every adsorbate crowds every other": {"50 to 400 °C": "no growth of CoSi2, with solid Si3N4 favoured", "425 to 650 °C": "no growth of CoSi2, with solid SiO2 favoured"}, "rev-vdW-DF2, if a metal atom can join or leave the film with one halogen, as at a kink": {"50 to 400 °C": "no growth of CoSi2, with solid Si3N4 favoured", "425 to 650 °C": "no growth of CoSi2, with solid SiO2 favoured"}}, "one_simulated_cycle": {"about": "Cycle 100 of rev-vdW-DF2's simulation at 400 °C, on each nm². Only the largest amounts are given.", "doses": [{"dose": "Co(CO)3(NO)", "gases_given_off_less_taken_up": {"CO(g)": 0.04, "SiCl2(g)": 0.021, "Co(CO)3(NO)(g)": -0.013}, "left_after_its_purge": {"O*": 16, "Si*": 15, "N*": 1.2, "Co*": 0.21, "SiCl*": 0.12}, "change_in_solids": {"CoSi2(s)": -0.031}}, {"dose": "SiH2Cl2", "gases_given_off_less_taken_up": {"SiH2Cl2(g)": -470, "H2(g)": 470, "SiCl2(g)": 470, "HCl(g)": 0.068, "N2(g)": 0.0076}, "left_after_its_purge": {"O*": 16, "Si*": 14, "N*": 1.2, "Co*": 0.16, "SiCl*": 0.15}, "change_in_solids": {"CoSi2(s)": 0.046}}], "atoms_still_piling_up_in_each_cycle": {"O": 0.013}}, "simulated_window_up_to_400_°C": {"rev-vdW-DF2": "none", "r²SCAN+rVV10": "none", "optB88-vdW": "none", "RPBE": "none", "agreement": "No functional has one.", "rev-vdW-DF2, if every adsorbate crowds every other": "none", "rev-vdW-DF2, if a metal atom can join or leave the film with one halogen, as at a kink": "none"}}